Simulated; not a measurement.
{"conductor": "MoSi2 (C11b)", "boundary": "(112)[1-10] symmetric tilt boundary", "disorientation_deg": 60, "guest": "Ti in place of Si", "series": ["The resistance that guests add to the (112)[1-10] symmetric tilt boundary of MoSi2 (C11b)", "The resistance that Ti adds to conductors' grain boundaries"], "method": "Landauer transmission at zero bias between two semi-infinite perfect crystals, from plane-wave PAW DFT in our DFT code, in r²SCAN, PBEsol and LAK (the meta-GGA of Lebeda, Aschebrock and Kümmel), all on one structure. The junction's potential comes from a slab of 428 atoms, with about 25 Å or more of each crystal, k-points that span 38 Å or more, a Gaussian smearing of 0.1 eV and no search for lower electronic states. Each crystal's potential comes from a bulk run of its own. The plane waves fade out smoothly around 450 eV in r²SCAN, 330 eV in PBEsol and 570 eV in LAK. The conductance per area, G, is averaged over the electrons' energies at 300 K, with the atoms at rest, and is summed over 756 inequivalent k-points in r²SCAN, which the program refined. With G₁ and G₂ the perfect crystals' ballistic conductances, the specific resistance is 1/G − (1/G₁ + 1/G₂)/2, a formula that takes the arriving electrons' directions to be randomised. 1 fΩ m² is 10⁻¹⁵ Ω m². Those sizes and methods are of the cell with 1.22 guests per nm². The clean boundary has the same cutoffs, in its own repeat.", "structure_found_by": "The clean boundary is flat, ordered and at 0 K. 1,605 trials on interatomic potentials, ranked by the learned potential PET-MAD, proposed its forms, at the crystal's own composition. r²SCAN relaxed the best in a periodic bicrystal, whose boundaries are about 14 Å apart, and this is the lowest that ended soundly, or the simplest that ties with it. It was then set between two perfect crystals at r²SCAN's lattice, which were held at the offset of that bicrystal's grains, and r²SCAN relaxed the 21 Å between them again, in a slab with about 7 Å or more of each. At 1.22 guests per nm², a learned potential proposed the guest's sites, r²SCAN relaxed 4 of them, and the lowest sound one was taken. Every cell was relaxed as a bicrystal with guests at one of its two boundaries, whose grains could part and slide, and then between perfect crystals as the clean one was. The guests are an ordered array, and not a random one. The dilute guest had no moment over 0.1 μB, so no cell has spin.", "tests": "On 15 ordered grain boundaries in 11 conductors, 25 Å of each crystal in the slab changed the resistance by at most 0.5%. Relaxing a region about 10 Å thicker around each of those boundaries changed its resistance by at most 2%. As a second code, SIESTA with TBtrans repeated 200 of our smaller ordered boundaries in PBEsol, on the same structures and by the same formula. Of those, 95 had a guest, and 183 were drawn at random. It gave no result on 2 more. Our DFT code's whole resistance differed from SIESTA's by a median 1.3%, and by at most 20%. In seven null tests, in which the guest was the host's own atom in a shaken supercell, the resistance came within 1.5% of the clean boundary's, and our margin for a real change is twice that. Without the refined run, what the guests add in the main method moved by a median 0.2% of the clean boundary's resistance, and by at most 3%, in 51 cells of 19 cases. A null test at copper's coherent twin was then 3.6% off, so without that run the margin is 7% at a boundary that reflects under a tenth. None of those 51 cells was of this crystal.", "lab_check": "We found no usable measurement of what a known amount of an impurity adds to a boundary's resistance. On elemental metals' clean boundaries this method missed its lab check, as in earlier studies, since real polycrystals resisted up to several times as much.", "the_dilute_site": {"about": "In r²SCAN, PBEsol and RPBE, on r²SCAN's structures, scaled to each method's lattice, at a fixed length and at 0 K. A negative energy favours the boundary over the guest's lowest such site in the bulk. This crystal's defects settle slowly with the cell, but for Si sites at this twin the errors of the bulk's cell and of the boundary's mostly cancel. In 20 tests, twice the area moved such an energy by about 0.04 eV on average (3 to 6% of the mean size), and by 0.2 eV at most. The lab check above isn't of these energies.", "sort": "in place of Si", "distance_from_the_boundary's_plane_A": 0.0, "segregation_energy_eV": {"r²SCAN": -1.28, "PBEsol": -1.41, "RPBE": -1.3}}, "by_coverage": [{"guests_per_nm2": 1.22, "guests'_spacing_along_their_rows_and_between_those_A": [9.1, 9.1], "doubts": ["Some of these results are doubtful; see the notes after them."], "results": {"r²SCAN": {"specific_resistance_fOhm_m2": 12.9, "conductance_per_fOhm_m2": 0.04854, "perfect_crystal's_ballistic_conductance_per_fOhm_m2": 0.13, "percent_of_channels_reflected": 62.6, "program's_estimate_of_the_k_sum's_error_in_the_conductance_percent": 1.0}, "PBEsol": {"specific_resistance_fOhm_m2": 11.2, "conductance_per_fOhm_m2": 0.05526, "perfect_crystal's_ballistic_conductance_per_fOhm_m2": 0.144, "percent_of_channels_reflected": 61.7, "program's_estimate_of_the_k_sum's_error_in_the_conductance_percent": 1.0}, "LAK": {"specific_resistance_fOhm_m2": 14.9, "conductance_per_fOhm_m2": 0.04264, "perfect_crystal's_ballistic_conductance_per_fOhm_m2": 0.116, "percent_of_channels_reflected": 63.3, "program's_estimate_of_the_k_sum's_error_in_the_conductance_percent": 0.9}}, "clean_boundary's_specific_resistance_fOhm_m2": {"r²SCAN": 14.8, "PBEsol": 13.7, "LAK": 16.4}, "added_resistance_fOhm_m2": {"r²SCAN": -1.9, "PBEsol": -2.5, "LAK": -1.5}, "added_as_percent_of_the_clean": {"r²SCAN": -13, "PBEsol": -19, "LAK": -9}, "agreement": "All 3 methods with a value have it lower the resistance, by 9% to 19%.", "in_r²SCAN": {"guest's_neighbours_within_1.25_times_its_shortest_bonds_A": {"Si": [2.56, 2.68, 2.68, 2.68, 2.68], "Mo": [2.71, 2.71, 3.01, 3.01]}, "widening_over_the_clean_boundary_A": 0.03, "grains'_slide_from_the_start_A": 0.0, "largest_change_in_a_distance_under_3.5_A_from_the_start_A": 0.01, "guest's_Bader_charge_e": 1.34}, "notes_on_the_results": {"doubts": ["In r²SCAN and PBEsol and LAK this cell or the clean one lacks the second, refined self-consistent run, so their difference is less sure.", "That matters more in this crystal. ", "In the transmission's longer slab r²SCAN leaves a force of 0.10 eV/Å on a relaxed atom.", "In r²SCAN, PBEsol and LAK: a crystal has few channels. "]}}], "the_boundary": {"about": "In r²SCAN, for the clean boundary in the periodic bicrystal. A bond joins unlike atoms within 3.28 Å. An atom is disturbed if its neighbours lie, as a root mean square, over a tenth of the shortest bond from their places in either grain.", "lattice_constants_A": [3.202, 3.202, 7.818], "energy_J_m2": 1.623, "excess_volume_A3_per_A2": 0.39, "repeat's_area_A2": 20.5, "the_boundary's_plane_is": "a mirror", "disturbed_atoms_per_nm2": 34.2, "net_bonds_missing_per_nm2": 9.8, "shortest_distances_A": {"bicrystal": {"Mo–Mo": 3.16, "Mo–Si": 2.44, "Si–Si": 2.26}, "bulk": {"Mo–Mo": 3.2, "Mo–Si": 2.6, "Si–Si": 2.58}}}, "structure_at_1.22_guests_per_nm2": {"guest's_place_among_the_atoms_between_counted_from_0": 64, "repeat_in_the_plane_A": [[9.056, 0.0, 0.0], [4.528, 9.0347, 0.0]], "lower_crystal": {"fills_the_heights_below_A": 3.788, "vectors_A": [[0.0, 4.5174, 0.0], [-4.528, 0.0, 0.0], [2.264, 1.1347, 1.9591]], "atoms_A": [["Mo", 3.396, 3.949, 6.07], ["Si", 3.396, 1.68, 7.384], ["Si", 3.396, -0.548, 8.674]]}, "atoms_between_A": [["Mo", 10.188, 2.811, 4.112], ["Mo", 5.66, 2.812, 4.11], ["Mo", 10.188, 7.329, 4.111], ["Mo", 5.66, 7.329, 4.11], ["Si", 3.395, 6.212, 4.752], ["Si", 7.924, 6.212, 4.752], ["Si", 7.925, 1.695, 4.752], ["Si", 3.395, 1.695, 4.752], ["Si", 1.132, 0.543, 5.431], ["Si", 5.66, 0.54, 5.418], ["Si", 10.188, 5.057, 5.419], ["Si", 5.66, 5.058, 5.42], ["Mo", 3.396, 3.943, 6.073], ["Mo", 7.924, 3.943, 6.073], ["Mo", 12.453, 8.461, 6.072], ["Mo", 7.923, 8.461, 6.072], ["Si", 5.66, 7.345, 6.703], ["Si", 10.188, 7.344, 6.714], ["Si", 10.188, 2.827, 6.717], ["Si", 5.66, 2.824, 6.712], ["Si", 3.397, 1.672, 7.391], ["Si", 7.923, 1.672, 7.391], ["Si", 7.925, 6.195, 7.395], ["Si", 3.395, 6.195, 7.395], ["Mo", 5.66, 0.555, 8.01], ["Mo", 5.66, 5.073, 8.011], ["Mo", 10.188, 5.073, 8.017], ["Mo", 1.132, 0.561, 8.033], ["Si", 3.398, 3.96, 8.683], ["Si", 7.922, 3.96, 8.683], ["Si", 12.456, 8.483, 8.692], ["Si", 7.92, 8.483, 8.692], ["Si", 5.66, 7.33, 9.295], ["Si", 10.188, 2.789, 9.344], ["Si", 10.188, 7.323, 9.355], ["Si", 5.66, 2.809, 9.36], ["Mo", 7.919, 6.213, 10.003], ["Mo", 3.401, 6.213, 10.003], ["Mo", 3.394, 1.689, 10.007], ["Mo", 7.926, 1.69, 10.007], ["Si", 5.66, 0.544, 10.538], ["Si", 10.188, 5.068, 10.546], ["Si", 5.66, 5.084, 10.562], ["Si", 1.132, 0.582, 10.709], ["Si", 3.401, 3.95, 11.348], ["Si", 7.92, 3.949, 11.348], ["Si", 7.915, 8.477, 11.351], ["Si", 12.461, 8.477, 11.351], ["Mo", 5.66, 7.29, 11.867], ["Mo", 5.66, 2.807, 11.888], ["Mo", 10.188, 7.329, 11.893], ["Mo", 10.188, 2.849, 11.9], ["Si", 3.369, 1.73, 12.702], ["Si", 7.952, 1.73, 12.702], ["Si", 7.971, 6.27, 12.744], ["Si", 3.349, 6.27, 12.743], ["Si", 5.66, 0.499, 12.958], ["Si", 5.66, 4.988, 12.978], ["Si", 10.188, 5.016, 12.978], ["Mo", 3.357, 3.997, 14.115], ["Si", 5.66, 7.77, 14.115], ["Mo", 7.964, 3.996, 14.115], ["Mo", 8.042, 8.483, 14.115], ["Mo", 12.335, 8.483, 14.115], ["Ti", 1.132, 1.292, 14.115], ["Si", 5.66, 4.988, 15.252], ["Si", 10.188, 5.016, 15.252], ["Si", 5.661, 0.499, 15.272], ["Si", 7.972, 6.27, 15.486], ["Si", 3.349, 6.27, 15.486], ["Si", 3.369, 1.73, 15.527], ["Si", 7.952, 1.73, 15.527], ["Mo", 10.189, 2.849, 16.33], ["Mo", 10.189, 7.329, 16.337], ["Mo", 5.661, 2.807, 16.341], ["Mo", 5.661, 7.29, 16.363], ["Si", 7.916, 8.477, 16.879], ["Si", 12.461, 8.477, 16.879], ["Si", 3.401, 3.949, 16.882], ["Si", 7.92, 3.949, 16.882], ["Si", 1.133, 0.582, 17.521], ["Si", 5.661, 5.084, 17.667], ["Si", 10.189, 5.068, 17.684], ["Si", 5.661, 0.544, 17.691], ["Mo", 3.395, 1.689, 18.223], ["Mo", 7.926, 1.689, 18.223], ["Mo", 7.92, 6.213, 18.227], ["Mo", 3.401, 6.213, 18.227], ["Si", 5.661, 2.809, 18.869], ["Si", 10.189, 7.323, 18.875], ["Si", 10.189, 2.789, 18.886], ["Si", 5.661, 7.33, 18.935], ["Si", 7.921, 8.483, 19.538], ["Si", 12.457, 8.483, 19.538], ["Si", 3.399, 3.96, 19.547], ["Si", 7.923, 3.96, 19.547], ["Mo", 1.133, 0.561, 20.197], ["Mo", 10.189, 5.072, 20.213], ["Mo", 5.661, 5.073, 20.219], ["Mo", 5.661, 0.555, 20.22], ["Si", 7.926, 6.195, 20.835], ["Si", 3.395, 6.195, 20.835], ["Si", 3.398, 1.672, 20.839], ["Si", 7.924, 1.672, 20.839], ["Si", 5.661, 7.345, 21.527], ["Si", 10.189, 7.344, 21.516], ["Si", 5.661, 2.824, 21.518], ["Si", 10.189, 2.827, 21.513], ["Mo", 3.396, 3.943, 22.157], ["Mo", 7.925, 3.943, 22.157], ["Mo", 7.924, 8.461, 22.158], ["Mo", 12.453, 8.461, 22.158], ["Si", 1.133, 0.543, 22.799], ["Si", 5.661, 0.54, 22.812], ["Si", 5.661, 5.058, 22.81], ["Si", 10.189, 5.057, 22.811], ["Si", 3.396, 6.212, 23.478], ["Si", 7.925, 6.212, 23.478], ["Si", 3.396, 1.695, 23.478], ["Si", 7.925, 1.695, 23.478], ["Mo", 10.189, 2.811, 24.118], ["Mo", 5.661, 2.812, 24.12], ["Mo", 5.661, 7.329, 24.119], ["Mo", 10.189, 7.329, 24.119]], "upper_crystal": {"fills_the_heights_above_A": 24.442, "vectors_A": [[0.0, -4.5174, 0.0], [4.528, 0.0, 0.0], [-2.264, -1.1347, 1.9591]], "atoms_A": [["Mo", 3.397, -2.817, 18.242], ["Si", 3.397, -0.548, 19.556], ["Si", 3.397, 1.68, 20.846]]}}, "run_times": ["r²SCAN relaxation between two leads, in our DFT code (53 atoms): 12 s on one H200.", "r²SCAN relaxation of a bicrystal and its third vector, in our DFT code (168 atoms): 106 s on 32 vCPUs (Intel Xeon).", "r²SCAN relaxation of a bicrystal and its third vector, in our DFT code (168 atoms): 9 s on one H200.", "r²SCAN relaxation between two leads, in our DFT code (212 atoms): 920 s on 32 vCPUs (Intel Xeon).", "r²SCAN transmission in our DFT code (428 atoms): 1,123 s on one H100.", "PBEsol transmission in our DFT code (428 atoms): 636 s on one H100.", "LAK transmission in our DFT code (428 atoms): 1,759 s on one H100.", "r²SCAN transmission in our DFT code (107 atoms): 742 s on 32 vCPUs (Intel Xeon).", "PBEsol transmission in our DFT code (107 atoms): 212 s on 32 vCPUs (AMD EPYC).", "LAK transmission in our DFT code (107 atoms): 1,507 s on 32 vCPUs (Intel Xeon)."]}